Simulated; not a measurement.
{"formula": "SiTe2", "space_group": "I-42d", "property": "orbital make-up of the electronic states", "method": {"name": "r²SCAN+rVV10, with Löwdin's projections of the states", "program": "our DFT code", "known_error": "In our tests on 61 crystals, our DFT code and VASP agreed within 0.05 eV on a centre and 1 point on a share nine times in ten, but another choice of orbitals often changes a share by 10 to 60% of itself, and typically moves a centre by 0.1 eV, or by 0.3 for an early metal's d and 0.7 for a metal's p."}, "notes": ["Our DFT code projects the states on free atoms' orbitals, made orthogonal by Löwdin's method, and our own script averages over energy, so counts and shares are approximate.", "A shell's centre is the mean energy of the middle 80% of its filled states, over all its element's atoms, and its marks are the means around their 10% and 90% points. Its count includes its share of the bonds, so a formally empty shell has one too.", "Energies are from the valence-band top, and states are counted down to −17 eV. A shell may have gaps between its marks, so its centre is a mean and needn't be a level. Weight in a distant band can pull a mark far out, and the centre too.", "The shares of the highest filled and the lowest empty state are means over any states that are degenerate with them. Those within 0.3 eV can differ, since a flatter band nearby can outweigh that state.", "These states are calculated without spin–orbit coupling, which would split Te 5p.", "The remaining notes are on the crystal's structure and ground state.", "Without spin–orbit coupling, a narrow gap in r²SCAN+rVV10 of a compound of Sb, Te, Hg or Tl can be too wide as well as too narrow.", "With spin–orbit coupling a gap in r²SCAN+rVV10 is usually too narrow, so it needn't be nearer the real one than the gap without."], "caution": "Some of these results are doubtful; see the notes after them.", "structure": {"cell": {"a": 6.337, "c": 9.912}, "sites": [["Si", "4a", 0, 0, 0], ["Te", "8d", 0.2403, 0.25, 0.125]], "relaxed_in": "r²SCAN+rVV10", "starting_structure": "a calculated one from the Open Quantum Materials Database"}, "values": {"filled_shells": {"Si 3p": {"electrons_per_atom": 2.5, "centre_eV": null, "lower_mark_eV": null, "upper_mark_eV": -2.0}, "Te 5s": {"electrons_per_atom": 1.8, "centre_eV": -10.81, "lower_mark_eV": -12.7, "upper_mark_eV": -4.9}, "Te 5p": {"electrons_per_atom": 4.2, "centre_eV": -2.36, "lower_mark_eV": -5.8, "upper_mark_eV": -0.5}}, "shares_within_0.3_eV_of_the_valence_band_top_percent": {"Te 5p": 95, "Si 3p": 2, "Te 5s": 1, "the rest": 3}, "shares_within_0.3_eV_of_the_conduction_band_bottom_percent": {"Te 5p": 53, "Si 3p": 8, "Te 5s": 1, "the rest": 38}, "shares_of_the_highest_filled_state_percent": {"Te 5p": 96, "the rest": 3}, "shares_of_the_lowest_empty_state_percent": {"Te 5p": 54, "Si 3p": 6, "the rest": 40}}, "ground_state": {"method": "r²SCAN+rVV10", "program": "our DFT code", "energy_above_hull_meV_per_atom": 3, "magnetic_order": "none"}, "notes_on_the_results": {"notes": ["Part of Si 3p lies far down, among the s bands, which pull its lower mark down to −11.3 eV, and can pull its centre too, which comes out at −4.88 eV, so neither is given as a value.", "The rest of the states lies in shells that aren't named, such as most elements' outer s, or in no orbital, as between the atoms. At the lowest empty state it is so large that the named shells are a poor description."]}, "run_times": {"this_property": ["Our DFT code, r²SCAN+rVV10 single point with density of states (6 atoms, 5×5×5 k-mesh, 11×11×11 k-mesh for the density of states): 17 s on 16 vCPUs (AMD EPYC)."]}}